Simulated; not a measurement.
{"formula": "AgSn4Se8", "space_group": "R-3m", "property": "Mössbauer parameters", "of": {"nucleus": "119Sn"}, "method": {"name": "r²SCAN+rVV10", "program": "dft", "known_error": "In our tests its isomer shifts missed 27 measured ones by 0.12 mm/s on average, and its splittings were typically a quarter off, and too large for tin(II)."}, "notes": ["The parameters are for atoms at rest. Velocities are for the γ ray of 23.87 keV. The splitting has the sign of eQVzz, for the excited level's tabulated quadrupole moment Q of −132 mb (Stone, IAEA, INDC(NDS)-0833, 2021). A site's number counts its element's sites in the structure's order.", "The isomer shift is against CaSnO₃ or SnO₂, from the density at the nucleus by a straight line that is fitted to the measured shifts of 27 sites. How well it ranks similar crystals hasn't been tested.", "Spin–orbit coupling is left out, which can move the gradients at and beside Sn. In our tests it moved some heavy elements' by next to nothing, and Bi's in Bi₂Se₃ by over half.", "Where the asymmetry is near 1, the signs and Vzz's axis say little."], "values": {"sites": {"Sn1": {"isomer_shift_mm_per_s": 2.39, "quadrupole_splitting_mm_per_s": -0.13, "Vzz_1e21_V_per_m2": 1.59, "asymmetry": 0, "Vzz_axis": "along c"}, "Sn2": {"isomer_shift_mm_per_s": 1.55, "quadrupole_splitting_mm_per_s": 0.1, "Vzz_1e21_V_per_m2": 1.06, "asymmetry": 0.99}}, "mean_isomer_shift_mm_per_s": 1.76}, "structure": {"cell": {"a": 7.74, "c": 19.505}, "sites": [["Ag", "3a", 0, 0, 0], ["Sn", "3b", 0, 0, 0.5], ["Sn", "9d", 0.5, 0, 0.5], ["Se", "6c", 0, 0, 0.2474], ["Se", "18h", 0.1642, 0.8358, 0.0848]], "relaxed_in": "r²SCAN+rVV10", "starting_structure": "a calculated one from the Alexandria database"}, "ground_state": {"method": "r²SCAN+rVV10", "program": "dft", "energy_above_hull_meV_per_atom": 2, "magnetic_order": "none"}, "notes_on_the_results": {"notes": ["At Sn1, a coarser mesh of k-points changes the quadrupole splitting by 0.01 mm/s.", "At Sn2 the asymmetry is so near 1 that the quadrupole splitting and Vzz have no sign.", "By Löwdin's projections, Sn1's valence shell holds 1.51 s and 1.96 p electrons, of which the p orbital along the axis of Vzz holds 0.65 electrons, and the two across it 0.66 each on average; Sn2's valence shell holds 1.31 s and 2.06 p electrons, of which the p orbital along the axis of Vzz holds 0.68 electrons, and the two across it 0.69 each on average. These counts move charge from anions to cations, so they compare only between sites with like neighbours, and to about 0.03 electron. In our tests an imbalance of under 0.2 electron followed the gradient poorly. In a few test crystals an s electron was worth about +3.6 mm/s of shift, and a p electron −0.4."]}, "run_times": {"this_property": ["r²SCAN+rVV10 single point with electric field gradients, 2 runs (13 atoms): 13 s (320 k-points) and 18 s (9×9×9 k-mesh) on 16 vCPUs (AMD EPYC).", "r²SCAN+rVV10 single point (13 atoms, 320 k-points): 17 s on 16 vCPUs (AMD EPYC).", "Together these used 13 vCPU-minutes."]}}